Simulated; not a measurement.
{"formula": "CdTe", "space_group": "F-43m", "property": "barrier to an atom's migration", "of": {"atom": "Te", "mechanism": "interstitial", "path": "the easiest"}, "method": {"name": "r²SCAN+rVV10 in a supercell, on paths from nudged elastic bands in the learned potential PET-MAD", "program": "The DFT code, with UPET 0.3.1 and ASE 3.30 for the paths", "known_error": "For insulators' own interstitials we have compared only four barriers with measurements, and plain r²SCAN was 0.2 to 0.4 eV too low for F in three fluorites, and 0.06 for Ag in AgBr."}, "notes": ["The barrier is the least energy, above the lowest form of one isolated interstitial, at which the hops that were found join into an endless path. The energy to make the interstitial, its binding to other defects, and zero-point motion are left out.", "The supercell has 54 atoms and repeats every 13.8 Å, with the crystal's lattice held. The supercell is neutral, but its interstitial may pass charge to the crystal's bands, and a real one may be charged.", "The potential's own values, the hops' lengths and the size corrections come from structures that the learned potential PET-MAD relaxed and DFT didn't. The potential was trained on r²SCAN.", "Each energy has its own size correction, for the strain between the defect and its periodic copies, which the potential finds in a cell of 324 atoms.", "For such a defect a potential can be much farther from DFT than for a simple ion in a salt.", "Fixed settings of the search for hops, unless a run says otherwise: BFGS relaxes the defect's forms to 0.015 eV/Å or for 150 steps, whichever comes first. A band starts with 5 to 9 images between its ends, and has springs of 1 eV/Å² and the improved tangent. FIRE moves it to 0.3 eV/Å or for 25 steps, and then, with its top image climbing and looser limits for the others, to 0.04 eV/Å or for 80 steps. A band that passes a resting place is split there. A top image that hasn't settled is then moved on its own, by BFGS. A hop is given up if its ends relax to other places, if over 0.12 eV/Å is left on its top image, or if an atom jumps over 2.2 Å between images. In a larger cell BFGS relaxes each form and saddle to 0.01 eV/Å or for 110 steps, with a saddle kept from moving along its band. Any band still running 120 minutes into the search is stopped, and so is any relaxation at 180 minutes.", "Fixed settings of DFT's correction of a hop: it takes up to 10 quasi-Newton steps, which start from the potential's force constants and move no atom over 0.2 Å. They end once the next is predicted to change the energy by under 0.02 eV, or 0.06 after the last that is allowed, and that change is added. A saddle whose first forces reach 0.15 eV/Å (rms) is also tested by a step off it.", "The values leave out spin–orbit coupling.", "The remaining notes are on the crystal's structure and ground state.", "Without spin–orbit coupling, a narrow gap in r²SCAN+rVV10 of a compound of Sb, Te, Hg or Tl can be too wide as well as too narrow.", "With spin–orbit coupling a gap in r²SCAN+rVV10 is usually too narrow, so it needn't be nearer the real one than the gap without."], "caution": "Some of these results are doubtful; see the notes after them.", "structure": {"cell": {"a": 6.52}, "sites": [["Cd", "4a", 0, 0, 0], ["Te", "4c", 0.25, 0.25, 0.25]], "relaxed_in": "r²SCAN+rVV10", "starting_structure": "a measured one from the Crystallography Open Database"}, "values": {"barrier_eV": 0.1, "path_crosses_the_crystal": "along ⟨110⟩, or along a like direction in a separate row", "hops_calculated_in_DFT": [{"between": "two like forms of the interstitial", "atoms_move_by_Å": [1.82, 1.47, 1.45], "saddle_above_the_lowest_form_eV": 0.1}], "neighbours_of_the_atom_that_moves_farthest": {"at_the_limiting_saddle": "1 Cd at 2.65 Å and 2 Te at 2.95 Å", "nearest_other_atom_there": "Cd at 3.54 Å", "nearest_Cd_there_had_they_not_moved": "1.98 Å"}, "size_correction_in_the_barrier_eV": -0.05, "by_the_learned_potential_alone": {"barrier_eV": 0.15, "energies_along_the_limiting_hop_without_size_correction_eV": [0.0, 0.07, 0.17, 0.21, 0.17, 0.08, 0.0], "limiting_hop_bows_by_Å": 0.1}}, "ground_state": {"method": "r²SCAN+rVV10", "program": "dft", "energy_above_hull_meV_per_atom": 0, "magnetic_order": "none"}, "notes_on_the_results": {"notes": ["As the potential relaxes it, without DFT, the interstitial is a pair of Te atoms 2.79 Å apart, in place of one on a site of Te.", "The interstitial and the saddle were both started with a spin, and ended with none.", "On the potential's interstitial and saddle, r²SCAN+rVV10 found forces of 0.07 eV/Å (rms). Relaxing them in r²SCAN+rVV10 moved atoms by up to 0.09 Å. That took 1 step for the interstitial and 1 step for the saddle.", "Joining hops into one network in all three directions takes 0.29 eV, by a calculation that rests partly on structures which only the potential relaxed.", "In the supercell the potential has 0.21 eV for the saddle that limits its own easiest path, and on the same structures, with no atom moved, a second potential, PET-OMat, has 0.13 eV.", "The search follows a limited number of forms and hops, and can miss a lower path. Of 7 candidate hops, 4 were followed to a saddle, and 2 of those proved to be several hops in a row."]}, "run_times": {"this_property": ["The learned potential PET-MAD, relaxations and nudged elastic bands for an interstitial's hops (55 atoms, at least 4 paths, minima and saddles relaxed again with 325 atoms): 3.6 min on 16 vCPUs (AMD EPYC).", "The learned potential PET-MAD, finite-difference Hessian to precondition DFT's steps, 2 runs (55 atoms): 51 to 52 s each on 4 vCPUs (AMD EPYC).", "r²SCAN+rVV10 single point, 4 runs (55 atoms, 1 k-point, spin-polarised): 4.2 to 5.0 min each on 16 vCPUs, summing to 18 min.", "Together these used 5.9 vCPU-hours."]}}